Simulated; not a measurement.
{"formula": "Ta3W6Mo", "space_group": "P2_1/m", "property": "plasma frequency and Fermi velocity", "method": {"name": "r²SCAN", "program": "The DFT code and BoltzTraP2 26.3.1", "known_error": "In our tests on 28 metals, its plasma frequencies missed the measured ones by 13% in the median and were mostly too high, most of all in the magnets Fe and FeSn, at 1.7 and 2.6 times the measured."}, "caution": "Some of these results are doubtful; see the notes after them.", "structure": {"cell": {"a": 7.845, "b": 4.526, "c": 9.59, "beta": 105.68}, "sites": [["Ta", "2e", 0.0498, 0.25, 0.4001], ["Ta", "2e", 0.2506, 0.25, 1], ["Ta", "2e", 0.8501, 0.25, 0.7999], ["W", "2e", 0.155, 0.25, 0.6989], ["W", "2e", 0.3556, 0.25, 0.3033], ["W", "2e", 0.5473, 0.25, 0.8983], ["W", "2e", 0.6493, 0.25, 0.2003], ["W", "2e", 0.7446, 0.25, 0.4983], ["W", "2e", 0.9477, 0.25, 0.1014], ["Mo", "2e", 0.4502, 0.25, 0.5997]], "relaxed_in": "r²SCAN", "starting_structure": "a calculated one from the Alexandria database"}, "values": {"plasma_frequency_eV": null, "rms_fermi_velocity_1e5_m_per_s": null, "resistivity_times_mean_free_path_1e-16_ohm_m2": null}, "ground_state": {"method": "r²SCAN", "program": "dft", "energy_above_hull_meV_per_atom": 25, "magnetic_order": "none"}, "notes_on_the_results": {"notes": ["The sums over the Fermi surface are at 300 K, without spin–orbit coupling. The plasma frequency is Drude's, unscreened. All electrons are taken to have one mean free path λ, which isn't calculated. Correlations that make electrons heavier are left out. The figures below failed a check, so they are only a guide, and aren't given as values.", "The plasma frequency is 6.55 eV at 6° from a, 6.37 along b and 6.18 at 6° from the normal to the ab plane, with a root mean square of 6.37. The root-mean-square velocity is 8.11 × 10⁵ m/s. On their own k-mesh, these sums have 0.39 states per eV and atom at the Fermi level.", "The resistivity times λ is 10.1 × 10⁻¹⁶ Ω m² at 2° from a, 10.7 along b and 10.9 at 2° from the normal to the ab plane, with a harmonic mean of 10.6.", "These figures fail our check of the slopes at some points, where the interpolated ones are about 6% too shallow."]}, "run_times": {"this_property": ["r²SCAN single point with band energies, 29 runs (20 atoms, 140 k-points): from 18 s (bands at 66 k-points) to 3.4 min (bands at 714 k-points) on 16 vCPUs, summing to 32 min.", "BoltzTraP2, band interpolation and Boltzmann transport, 4 runs (20 atoms, 14 bands): from 6 s (66 irreducible k-points) to 20 s (1,280 irreducible k-points) on 4 vCPUs (AMD EPYC), summing to 49 s.", "BoltzTraP2, band interpolation and Boltzmann transport, 2 runs (20 atoms, 14 bands): 75 s (3,659 irreducible k-points) and 4.8 min (9,984 irreducible k-points) on 32 vCPUs (AMD EPYC).", "Together these used 12 vCPU-hours."]}}